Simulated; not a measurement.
{"formula": "Ca2MgMnSe4", "space_group": "P2/m", "property": "electronic permittivity and Born charges", "method": {"name": "HSE06 perturbation theory, with the ions held, on the structure from r²SCAN, in its magnetic order", "program": "dft", "known_error": "In our tests of HSE06 on 15 magnetic insulators, beside four in which it gave no value or didn't finish, the electronic permittivity was typically 6% from the measured one, and no crystal's mean error was much over 10%, except in two compounds of Eu, whose values were 20 and 51% too high."}, "notes": ["The indices and the reflectance, at normal incidence, hold well below the gap and above the vibrations, and the polarisability is by Clausius and Mossotti's relation. A single permittivity is a mean over directions, and the single index and the reflectance follow from the mean electronic permittivity. The principal indices are listed lowest first, and the birefringence is their spread.", "Tensors have x along a and y in the plane of a and b, and a Born tensor is that of the atom at its site's listed position, with a row for each direction of the field. An element's sites are numbered in the structure's order.", "The structure's stability wasn't tested in HSE06.", "The remaining notes are on the crystal's structure and ground state.", "r²SCAN can choose the wrong magnetic order, or give one to a crystal that really has none."], "caution": "Some of these results are doubtful; see the notes after them.", "values": {"electronic_permittivity": 5.79, "refractive_index": 2.41, "principal_refractive_indices": [2.399, 2.408, 2.412], "birefringence": 0.012, "reflectance_below_the_gap": 0.17, "electronic_polarisability_Å3_per_formula_unit": 27.2, "electronic_permittivity_tensor": [[5.76, 0, -0.01], [0, 5.82, 0], [-0.01, 0, 5.79]], "born_charges_e": [{"site": "Ca1", "mean": 2.44, "tensor": [[2.59, 0, 0.12], [0, 2.26, 0], [0.12, 0, 2.45]]}, {"site": "Ca2", "mean": 2.35, "tensor": [[2.61, 0, 0.12], [0, 2.28, 0], [0.12, 0, 2.16]]}, {"site": "Mg", "mean": 2.42, "tensor": [[2.15, 0, -0.12], [0, 2.49, 0], [-0.11, 0, 2.6]]}, {"site": "Mn", "mean": 2.54, "tensor": [[2.33, 0, -0.16], [0, 2.77, 0], [-0.16, 0, 2.51]]}, {"site": "Se1", "mean": -2.42, "tensor": [[-2.45, 0, 0.07], [0, -2.37, 0], [0.09, 0, -2.42]]}, {"site": "Se2", "mean": -2.45, "tensor": [[-2.38, 0, -0.05], [0, -2.53, 0], [-0.07, 0, -2.44]]}]}, "structure": {"cell": {"a": 6.968, "b": 4.032, "c": 6.986, "beta": 109.55}, "sites": [["Ca", "1a", 0, 0, 0], ["Ca", "1f", 0, 0.5, 0.5], ["Mg", "1e", 0.5, 0.5, 0], ["Mn", "1g", 0.5, 0, 0.5], ["Se", "2m", 0.2706, 0, 0.7565], ["Se", "2n", 0.2716, 0.5, 0.2579]], "relaxed_in": "r²SCAN", "starting_structure": "a calculated one from the Alexandria database"}, "ground_state": {"method": "r²SCAN", "program": "dft", "energy_above_hull_meV_per_atom": 43, "magnetic_order": "antiferromagnetic"}, "notes_on_the_results": {"notes": ["Those differ slightly, which adds to the error of any difference between the runs, and can by itself fail a check.", "The field's first k-mesh was too coarse, so HSE06's response is from a finer one.", "The remaining notes are on the crystal's structure and ground state.", "Without a U, the gap in r²SCAN of a compound with moments on an open d shell can be several times too narrow."]}, "run_times": {"this_property": ["HSE06 single point (16 atoms, 12 k-points, spin-polarised): 14 s on 16 vCPUs (AMD EPYC).", "HSE06 DFPT permittivity and Born charges with their ground state (16 atoms, 12 k-points, spin-polarised): 12 min on 32 vCPUs (AMD EPYC).", "PBEsol+U single point (16 atoms, 30 k-points, spin-polarised): 15 s on 4 vCPUs (AMD EPYC).", "PBEsol+U single point (16 atoms, 120 k-points, spin-polarised): 25 s on 16 vCPUs (Intel Xeon).", "PBEsol+U single point with band energies, 2 runs (16 atoms, 120 k-points, spin-polarised): 25 s (bands at 21 k-points) and 55 s (bands at 68 k-points) on 16 vCPUs (Intel Xeon).", "PBEsol+U DFPT permittivity and Born charges with their ground state (16 atoms, 12 k-points, spin-polarised): 2.7 min on 16 vCPUs (Intel Xeon).", "PBEsol+U DFPT permittivity and Born charges with their ground state (16 atoms, 40 k-points, further k-points of its own for the field's response, spin-polarised): 41 s on 16 vCPUs (AMD EPYC).", "HSE06 DFPT permittivity and Born charges with their ground state (16 atoms, 48 k-points, further k-points of its own for the field's response, spin-polarised): 21 min on 32 vCPUs (Intel Xeon).", "Together these used 19 vCPU-hours."]}}